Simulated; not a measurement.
{"formula": "Eu2Te4O11", "space_group": "C2/c", "property": "orbital make-up of the electronic states", "method": {"name": "r²SCAN, with Löwdin's projections of the states", "program": "our DFT code", "known_error": "In our tests on 61 crystals, our DFT code and VASP agreed within 0.05 eV on a centre and 1 point on a share nine times in ten, but another choice of orbitals often changes a share by 10 to 60% of itself, and typically moves a centre by 0.1 eV, or by 0.3 for an early metal's d and 0.7 for a metal's p."}, "notes": ["Our DFT code projects the states on free atoms' orbitals, made orthogonal by Löwdin's method, and our own script averages over energy, so counts and shares are approximate.", "A shell's centre is the mean energy of the middle 80% of its filled states, over all its element's atoms, and its marks are the means around their 10% and 90% points. Its count includes its share of the bonds, so a formally empty shell has one too.", "What a shell has below the lowest energy that is counted, as in the 2s bands of N, O and F, is left out, so its count can be short.", "Energies are from the valence-band top, and states are counted down to −12 eV, or −17 for Te 5s. A shell may have gaps between its marks, so its centre is a mean and needn't be a level. Weight in a distant band can pull a mark far out, and the centre too.", "The shares of the highest filled and the lowest empty state are means over any states that are degenerate with them. Those within 0.3 eV can differ, since a flatter band nearby can outweigh that state.", "The rest of the states lies in shells that aren't named, such as most elements' outer s, or in no orbital, as between the atoms. Most metals' empty p shells aren't projected on, so their neighbours' counts and shares take in part of that weight.", "The d shell of Eu is wide enough to take in part of the neighbours' states, so its weight in the filled states can be too high.", "These states are calculated without spin–orbit coupling, which would split Eu 4f and Te 5p.", "The remaining notes are on the crystal's structure and ground state.", "r²SCAN puts Eu's filled 4f levels too high, which narrows the gap of a compound of divalent Eu or closes it, and its volume can be 5% too small. It also binds trivalent Eu too weakly, by about 0.6 eV for each Eu atom beyond its usual error, in our test against measurement.", "Beside the open 4f shell of trivalent Ce, Eu or Yb, the gap in r²SCAN usually opens at the 4f levels, and was 4 to 8 times too narrow in our tests on five oxides.", "r²SCAN can choose the wrong magnetic order, or give one to a crystal that really has none."], "caution": "The crystal's structure or ground state is in some doubt; see the notes after the results.", "structure": {"cell": {"a": 12.555, "b": 5.208, "c": 16.286, "beta": 105.61}, "sites": [["Eu", "8f", 0.1189, 0.2462, 0.0373], ["Te", "8f", 0.1193, 0.2222, 0.6998], ["Te", "8f", 0.1312, 0.2214, 0.3745], ["O", "4e", 0, 0.6486, 0.25], ["O", "8f", 0.023, 0.0866, 0.5988], ["O", "8f", 0.0715, 0.3873, 0.4537], ["O", "8f", 0.1473, 0.4495, 0.1694], ["O", "8f", 0.2087, 0.0386, 0.9463], ["O", "8f", 0.2461, 0.0657, 0.6263]], "relaxed_in": "r²SCAN", "starting_structure": "a measured one from the Crystallography Open Database"}, "values": {"filled_shells": {"Eu 5d": {"electrons_per_atom": 1.1, "centre_eV": -3.32, "lower_mark_eV": -6.0, "upper_mark_eV": -1.3}, "Eu 4f": {"electrons_per_atom": 6.2, "centre_eV": -1.07, "lower_mark_eV": -1.9, "upper_mark_eV": -0.5}, "Te 5s": {"electrons_per_atom": 1.3, "centre_eV": -8.18, "lower_mark_eV": -10.5, "upper_mark_eV": -0.9}, "Te 5p": {"electrons_per_atom": 1.9, "centre_eV": -4.26, "lower_mark_eV": -6.1, "upper_mark_eV": -1.3}, "O 2p": {"electrons_per_atom": 4.9, "centre_eV": -2.59, "lower_mark_eV": -5.6, "upper_mark_eV": -0.8}}, "shares_within_0.3_eV_of_the_valence_band_top_percent": {"O 2p": 61, "Eu 4f": 16, "Te 5s": 11, "Te 5p": 8, "Eu 5d": 1, "the rest": 3}, "shares_within_0.3_eV_of_the_conduction_band_bottom_percent": {"Eu 4f": 85, "O 2p": 11, "Te 5p": 1, "Te 5s": 1, "the rest": 2}, "shares_of_the_highest_filled_state_percent": {"O 2p": 53, "Eu 4f": 30, "Te 5s": 9, "Te 5p": 6, "the rest": 2}, "shares_of_the_lowest_empty_state_percent": {"Eu 4f": 91, "O 2p": 7, "Te 5p": 1, "the rest": 1}, "other_spins_edge_below_the_valence_band_top_eV": 0.09, "other_spins_edge_above_the_conduction_band_bottom_eV": 3.44, "top_and_bottom_have_opposite_spins": false}, "ground_state": {"method": "r²SCAN", "program": "our DFT code", "energy_above_hull_meV_per_atom": 0, "magnetic_order": "ferromagnetic", "kind_of_order_is_decided_in_this_method": false}, "notes_on_the_results": {"notes": ["The remaining notes are on the crystal's structure and ground state.", "Its Eu has a moment of about 6 μB, which marks it as trivalent, or nearly so. The real trivalent ion has no moment in its ground state, since its orbital moment, which is left out here, cancels its spin. r²SCAN also puts its one empty majority-spin 4f level at or just above the Fermi level, which closes any real gap or makes it far too narrow.", "The magnetic order is undecided, since the lowest states are too close to rank with confidence.", "The gap depends on the order: in r²SCAN and on the same k-points, another state, with opposed spins and no net moment, has a gap that is 0.06 eV wider.", "The ground state's band edges weren't searched for again with spin–orbit coupling, so its gap with that may be too wide."]}, "run_times": {"this_property": ["Our DFT code, r²SCAN single point with density of states (34 atoms, 6×6×6 k-mesh, 12×12×12 k-mesh for the density of states, spin-polarised): 31 min on 32 vCPUs (Intel Xeon)."]}}